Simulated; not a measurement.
{"formula": "MgAu6Ga", "space_group": "P4/mmm", "property": "plasma frequency and Fermi velocity", "method": {"name": "r²SCAN", "program": "The DFT code and BoltzTraP2 26.3.1", "known_error": "In our tests on 28 metals, its plasma frequencies missed the measured ones by 13% in the median and were mostly too high, most of all in the magnets Fe and FeSn, at 1.7 and 2.6 times the measured."}, "notes": ["BoltzTraP2 interpolated the bands from 918 irreducible k-points. The sums over the Fermi surface are at 300 K, without spin–orbit coupling. The plasma frequency is Drude's, unscreened. All electrons are taken to have one mean free path λ, which isn't calculated. Correlations that make electrons heavier are left out."], "values": {"plasma_frequency_eV": 7.12, "rms_fermi_velocity_1e5_m_per_s": 10.1, "resistivity_times_mean_free_path_1e-16_ohm_m2": 10.1, "lowest_plasma_frequency_eV": 7.08, "highest_plasma_frequency_eV": 7.13, "resistivity_times_mean_free_path_along_best_axis_1e-16_ohm_m2": 9.99, "resistivity_times_mean_free_path_along_worst_axis_1e-16_ohm_m2": 10.3}, "structure": {"cell": {"a": 4.068, "c": 8.341}, "sites": [["Mg", "1a", 0, 0, 0], ["Au", "1c", 0.5, 0.5, 0], ["Au", "1d", 0.5, 0.5, 0.5], ["Au", "4i", 0, 0.5, 0.2486], ["Ga", "1b", 0, 0, 0.5]], "relaxed_in": "r²SCAN", "starting_structure": "a calculated one from the Alexandria database"}, "ground_state": {"method": "r²SCAN", "program": "dft", "energy_above_hull_meV_per_atom": 64, "magnetic_order": "none"}, "notes_on_the_results": {"notes": ["The plasma frequency is 7.13 eV in the ab plane and 7.08 along c, with a root mean square of 7.12. On their own k-mesh, these sums have 0.33 states per eV and atom at the Fermi level.", "The resistivity times λ is 9.99 × 10⁻¹⁶ Ω m² in the ab plane and 10.3 along c, with a harmonic mean of 10.1."]}, "run_times": {"this_property": ["r²SCAN single point with band energies, 2 runs (8 atoms, 300 k-points): 16 s (bands at 65 k-points) and 22 s (bands at 147 k-points) on 4 vCPUs (AMD EPYC).", "r²SCAN single point with band energies, 5 runs (8 atoms, 300 k-points): from 11 s (bands at 360 k-points) to 18 s (bands at 320 k-points) on 16 vCPUs (AMD EPYC), summing to 78 s.", "BoltzTraP2, band interpolation and Boltzmann transport, 4 runs (8 atoms, 5 bands): from 12 s (65 irreducible k-points) to 18 s (360 irreducible k-points) on 4 vCPUs (AMD EPYC), summing to 59 s.", "Together these used 27 vCPU-minutes."]}}